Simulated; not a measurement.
{"formula": "Ag2AuVS4", "space_group": "I-42m", "property": "band gap", "method": {"name": "HSE06, without phonons or spin–orbit coupling, but for the values that name the coupling", "program": "dft", "known_error": "In our tests on nine compounds of Cu with an early transition metal, HSE06 was usually too wide, by 0.3 eV on average, and in two such oxides of Ag it was within 0.25."}, "notes": ["HSE06's band edges were sought on its k-mesh, at points where the ground state's bands lie at or near their edges, and where its own levels pointed to a narrower gap. So a place that symmetry doesn't fix is usually taken from those bands, and is only rough.", "The change that spin–orbit coupling makes to the gap is from HSE06 made self-consistent with it.", "Coordinates of k are in the reciprocal axes of the conventional cell.", "The remaining notes are on the crystal's structure and ground state.", "r²SCAN puts Cu's and Ag's filled d levels too high, so such a compound's gap is typically 0.6 to 1.1 eV too narrow, and can close."], "structure": {"cell": {"a": 5.603, "c": 11.158}, "sites": [["Ag", "4d", 0, 0.5, 0.25], ["Au", "2a", 0, 0, 0], ["V", "2b", 0, 0, 0.5], ["S", "8i", 0.2255, 0.2255, 0.389]], "relaxed_in": "r²SCAN", "starting_structure": "a calculated one from the Alexandria database"}, "values": {"band_gap_eV": 0.39, "gap_type": "indirect", "valence_top_at": "near k = (0.46, 0, 0)", "conduction_bottom_at": "Γ", "least_direct_gap_eV": 1.29, "least_direct_gap_at": "near k = (0.13, 0, 0)", "band_gap_with_spin_orbit_eV": 0.35, "least_direct_gap_with_spin_orbit_eV": 1.2}, "ground_state": {"method": "r²SCAN", "program": "dft", "energy_above_hull_meV_per_atom": 87, "band_gap_eV": 0.0, "band_gap_with_spin_orbit_eV": 0.0, "magnetic_order": "none"}, "run_times": {"this_property": ["HSE06 single point with band energies (8 atoms, 5×5×5 k-mesh, bands at 7 k-points): 34 s on 16 vCPUs (AMD EPYC).", "HSE06 single point (8 atoms, 5×5×5 k-mesh): 16 s on 16 vCPUs (AMD EPYC).", "HSE06+SOC single point with band energies (8 atoms, 5×5×5 k-mesh, bands at 2 k-points): 2.7 min on 32 vCPUs (AMD EPYC).", "Together these used 99 vCPU-minutes."]}}